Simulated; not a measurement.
{"formula": "Li3Mg5PbSb3", "space_group": "R3m", "property": "refractive index and optical absorption", "method": {"name": "r²SCAN with spin–orbit coupling, by independent particles, with the shift that would give HSE06's gap without the coupling, and without excitons, local fields or phonons", "program": "dft", "known_error": "In our tests it missed 15 measured gaps of compounds of Tl, Pb or Bi by 0.4 eV on average, mostly too low, and eight refractive indices were 4% too high."}, "notes": ["Each transition is smeared by 0.1 eV, which limits how well an onset is placed.", "The remaining notes are on the crystal's structure and ground state.", "Without spin–orbit coupling, the gap in r²SCAN+rVV10 of a compound of Pb, Bi or Po can be far wider than the real one, as it is in PbTe and Bi₂Te₃.", "With spin–orbit coupling a gap in r²SCAN+rVV10 is usually too narrow, so it needn't be nearer the real one than the gap without."], "caution": "Some of these results are doubtful; see the notes after them.", "values": {"refractive_index_at_long_wavelengths": 3.21, "electronic_permittivity": 10.3, "refractive_index_at_589_nm": 3.94, "refractive_index_at_589_nm_by_polarisation": {"across c": 3.98, "along c": 3.89}, "birefringence_at_long_wavelengths": 0.105, "birefringence_at_589_nm": 0.096, "abbe_number": null, "onset_of_direct_absorption_at_1_per_μm_eV": 1.16, "onset_above_band_gap_eV": 0.9, "onset_of_direct_absorption_at_10_per_μm_eV": 2.03, "direct_absorption_at_589_nm_per_μm": 13, "efficiency_of_an_ideal_solar_cell_0.5_μm_thick_by_direct_absorption_percent": 1.6}, "structure": {"cell": {"a": 4.716, "c": 46.178}, "sites": [["Li", "3a", 0, 0, 0], ["Li", "3a", 0, 0, 0.2507], ["Li", "3a", 0, 0, 0.5014], ["Mg", "3a", 0, 0, 0.1259], ["Mg", "3a", 0, 0, 0.3743], ["Mg", "3a", 0, 0, 0.6255], ["Mg", "3a", 0, 0, 0.7499], ["Mg", "3a", 0, 0, 0.8766], ["Pb", "3a", 0, 0, 0.0628], ["Sb", "3a", 0, 0, 0.3121], ["Sb", "3a", 0, 0, 0.563], ["Sb", "3a", 0, 0, 0.8142]], "relaxed_in": "r²SCAN+rVV10", "starting_structure": "a calculated one, made by putting other elements into a structure from the Materials Project or the Crystallography Open Database and relaxing it with the learned potential PET-OMat"}, "ground_state": {"method": "r²SCAN+rVV10", "program": "dft", "energy_above_hull_meV_per_atom": 8, "magnetic_order": "none"}, "notes_on_the_results": {"notes": ["Every transition is moved up by 0.02 eV, which without the coupling would make the least direct gap 1.33 eV, as in HSE06. The coupling narrows r²SCAN's least direct gap by 0.42 eV, to 0.89 eV, which the shift makes 0.91 eV. It narrows r²SCAN's band gap by 0.44 eV, and the same change turns the 0.70 eV in HSE06 into 0.26 eV.", "Some polarisation reaches 1 per μm at 1.13 eV, and at 1.68 eV all of them do, a spread of 0.55 eV. By axis, it is first reached at 1.13 eV across c and 1.68 eV along c. In between, the strongest absorption falls back to 0.94 per μm, at 1.38 eV.", "Up to 8 eV, the mean ε₂, smoothed by 0.1 eV, has a peak of 26 at 3.7 eV.", "Light of 589 nm lies above the direct gap, so the index there is the real part of a complex one, which we haven't tested and which can change fast with the wavelength. The mean index rises by 0.1809 from 656 to 486 nm, for an Abbe number of 16.2, which doesn't count, since the crystal absorbs at or near those wavelengths.", "Sunlight (AM1.5G) offers 69.0 mA/cm² above the band gap of 0.26 eV, of which a film 500 nm thick on a mirror, with no reflection at its front, absorbs 40.5 by direct transitions. With only the radiative loss of a perfect absorber with that gap, a film's efficiency would be 1.6%. With so indirect a gap a real film also absorbs with a phonon's help, as silicon does, and could be far more efficient.", "Without the coupling, by the same functional and shift, absorption would reach 1 per μm at 1.42 eV, which is 0.72 eV above its band gap of 0.70 eV; the spread between polarisations would be 0.68 eV; at 589 nm the absorption would be 11 per μm and the index 4.09; a film's efficiency would be 11.5%.", "The coupling could be strong enough here to have inverted the bands, which this crystal's symmetry wouldn't show. If it has, this isn't an ordinary insulator's spectrum."]}, "run_times": {"this_property": ["r²SCAN single point, 2 runs (12 atoms): 7 s (49 k-points) and 16 s (128 k-points) on 4 vCPUs (Intel Xeon).", "r²SCAN single point with band energies (12 atoms, 100 k-points, bands at 59 k-points): 10 s on 16 vCPUs (Intel Xeon).", "r²SCAN single point with band energies (12 atoms, 100 k-points, bands at 8 k-points): 12 s on 4 vCPUs (Intel Xeon).", "HSE06 single point with band energies (12 atoms, 64 k-points, bands at 2 k-points): 21 s on 16 vCPUs (AMD EPYC).", "r²SCAN+SOC single point with band energies (12 atoms, 64 k-points, with a search for the band edges over many further k-points): 19 s on 16 vCPUs (Intel Xeon).", "r²SCAN+SOC ground state and band symmetries (12 atoms, 6×6×6 k-mesh): 1.9 min on 16 vCPUs (Intel Xeon).", "r²SCAN+SOC single point with independent-particle optics (12 atoms, 128 k-points, 3,456-point k-mesh for the optics, 228 bands): 9.1 min on 16 vCPUs (Intel Xeon).", "r²SCAN single point with independent-particle optics (12 atoms, 128 k-points, 3,456-point k-mesh for the optics, 114 bands): 83 s on 16 vCPUs (Intel Xeon).", "r²SCAN single point with independent-particle optics (12 atoms, 128 k-points, 114 bands, k·p interpolation between the k-points): 83 s on 4 vCPUs (Intel Xeon).", "Together these used 3.6 vCPU-hours."]}}